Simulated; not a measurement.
{"formula": "SrAl2O(BO3)2", "space_group": "R32", "property": "dielectric response", "method": {"name": "r²SCAN perturbation theory, at 0 K", "program": "dft", "known_error": "In our tests against measurements, in r²SCAN, electronic permittivities of main-group and closed-shell compounds were typically 4% too high (65 crystals), and static ones under 20 were 4% off (85, mostly measured at room temperature)."}, "notes": ["The indices and the reflectance, at normal incidence, hold well below the gap and above the vibrations, and the polarisability is by Clausius and Mossotti's relation. A single permittivity is a mean over directions, and the single index and the reflectance follow from the mean electronic permittivity. The principal indices are listed lowest first, and the birefringence is their spread.", "Tensors have x along a and y in the plane of a and b, and a Born tensor is that of the atom at its site's listed position, with a row for each direction of the field. An element's sites are numbered in the structure's order.", "The listed frequencies are harmonic, at Γ and transverse, with each degenerate set given once. Stability away from Γ wasn't calculated.", "The static permittivity is for a cell that keeps its shape, so it leaves out any part from a piezoelectric strain.", "The remaining notes are on the crystal's structure and ground state.", "The gap in r²SCAN is typically 20 to 30% too narrow, by our tests."], "caution": "Some of these results are doubtful; see the notes after them.", "structure": {"cell": {"a": 4.903, "c": 24.115}, "sites": [["Sr", "3a", 0, 0, 0], ["Al", "6c", 0, 0, 0.4304], ["B", "6c", 0, 0, 0.2651], ["O", "3b", 0, 0, 0.5], ["O", "18f", 0.0293, 0.4211, 0.9342]], "relaxed_in": "r²SCAN", "starting_structure": "a calculated one from the Open Quantum Materials Database"}, "values": {"static_permittivity": 5.28, "electronic_permittivity": 2.37, "ionic_permittivity": 2.91, "refractive_index": 1.54, "principal_refractive_indices": [1.492, 1.561, 1.561], "birefringence": 0.068, "reflectance_below_the_gap": 0.045, "electronic_polarisability_Å3_per_formula_unit": 12.5, "static_permittivity_tensor": [[5.83, 0, 0], [0, 5.83, 0], [0, 0, 4.19]], "electronic_permittivity_tensor": [[2.44, 0, 0], [0, 2.44, 0], [0, 0, 2.23]], "born_charges_e": [{"site": "Sr", "mean": 2.35, "tensor": [[2.39, 0, 0], [0, 2.39, 0], [0, 0, 2.27]]}, {"site": "Al", "mean": 2.7, "tensor": [[2.62, 0.14, 0], [-0.14, 2.62, 0], [0, 0, 2.88]]}, {"site": "B", "mean": 2.07, "tensor": [[2.82, 0.08, 0], [-0.08, 2.82, 0], [0, 0, 0.59]]}, {"site": "O1", "mean": -1.7, "tensor": [[-1.2, 0, 0], [0, -1.2, 0], [0, 0, -2.7]]}, {"site": "O2", "mean": -1.7, "tensor": [[-2.11, -0.57, -0.21], [-0.59, -1.91, 0.11], [-0.24, 0.07, -1.08]]}], "infrared_active_frequencies_cm-1": [27, 128, 145, 172, 265, 271, 298, 448, 503, 506, 731, 734, 735, 1041, 1105, 1278, 1289], "permittivity_that_each_adds": [0.13, 0.05, 0.87, 0.38, 0.09, 0.0, 0.16, 0.14, 0.55, 0.01, 0.02, 0.07, 0.07, 0.0, 0.07, 0.29, 0.02], "other_optical_frequencies_cm-1": [218, 365, 652, 782, 1049], "highest_polar_longitudinal_frequency_cm-1": 1408}, "ground_state": {"method": "r²SCAN", "program": "dft", "energy_above_hull_meV_per_atom": 23, "magnetic_order": "none"}, "notes_on_the_results": {"notes": ["Of the 2.91 that the ions add to the mean permittivity, 0.87 comes from the vibration at 145 cm⁻¹ (kinetic energy 58% Sr, 28% O and 12% Al), 0.55 from that at 503 cm⁻¹ (52% O and 44% Al) and 0.38 from that at 172 cm⁻¹ (49% Sr and 46% O). The lowest vibration that adds 0.1 or more is at 27 cm⁻¹ (80% O and 12% Al), and adds 0.13. The polar vibrations' mean frequency, weighted by what each adds and taken over inverse squares, is 109 cm⁻¹.", "The lowest optical vibration's kinetic energy is 80% O and 12% Al, and the highest one's 73% B and 27% O.", "The lowest vibration at Γ, at 27 cm⁻¹, is too near zero to tell whether the crystal would distort."]}, "run_times": {"this_property": ["r²SCAN DFPT Γ-point phonons, permittivity and Born charges with their ground state (12 atoms, 64 k-points, further k-points of its own for the field's response): 22 s on 16 vCPUs (Intel Xeon)."]}}